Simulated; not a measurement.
{"formula": "K4SrU3O12", "space_group": "Im-3m", "property": "refractive index and optical absorption", "method": {"name": "r²SCAN by independent particles, moved to HSE06's gap, without excitons, local fields, phonons or spin–orbit coupling", "program": "dft", "known_error": "In our tests on 54 crystals with direct gaps over 1.2 eV, it missed the refractive index measured below the gap by 3% on average, while Abbe numbers were about a quarter too high, and absorption near the edge was often only half the measured."}, "notes": ["With an empty 5f shell, the real absorption can begin far under HSE06's gap. UO₃'s begins about 1 eV under it (Wei et al., Chem. Sci. 16, 6744, 2025), and uranyl salts absorb from 2.5 eV (Skrodzki et al., Sci. Rep. 8, 11629, 2018), though our HSE06 gives UO₂F₂ a gap of 5.0 eV. If p, d or f levels of uranium form a band edge, spin–orbit coupling mixes them, which can brighten a weak or forbidden transition, though not one that parity forbids. r²SCAN misplaces the f levels of uranium, so the transitions from or to them are unreliable.", "The onsets share the error of HSE06's gap. In our three tests on gaps that end in an empty f level, HSE06 without spin–orbit coupling lay 0 to 1.1 eV above the measured optical gap.", "The remaining notes are on the crystal's structure and ground state.", "Where empty 5f levels set the gap, that in r²SCAN can be far narrower than a hybrid functional's, and we haven't tested it against measurement.", "With spin–orbit coupling a gap in r²SCAN is usually too narrow, so it needn't be nearer the real one than the gap without."], "caution": "Some of these results are doubtful; see the notes after them.", "values": {"refractive_index_at_long_wavelengths": 1.94, "electronic_permittivity": 3.75, "refractive_index_at_589_nm": 1.99, "abbe_number": 24, "onset_of_direct_absorption_at_1_per_μm_eV": 4.24, "onset_above_band_gap_eV": 0.24, "onset_of_direct_absorption_at_10_per_μm_eV": 4.37, "direct_absorption_at_589_nm_per_μm": 0, "efficiency_of_an_ideal_solar_cell_0.5_μm_thick_by_direct_absorption_percent": 0.0}, "structure": {"cell": {"a": 8.702}, "sites": [["K", "8c", 0.25, 0.25, 0.25], ["Sr", "2a", 0, 0, 0], ["U", "6b", 0, 0.5, 0.5], ["O", "12d", 0.25, 0, 0.5], ["O", "12e", 0.2785, 0, 0]], "relaxed_in": "r²SCAN", "starting_structure": "a measured one from the Crystallography Open Database"}, "ground_state": {"method": "r²SCAN", "program": "dft", "energy_above_hull_meV_per_atom": 0, "magnetic_order": "none"}, "notes_on_the_results": {"notes": ["Every transition is moved up by 1.59 eV, which makes the least direct gap 4.00 eV, as in HSE06. That is also its band gap.", "The transition across r²SCAN's least direct gap, at Γ, is forbidden or nearly so: its Kane energy 2|p|²/m is under 0.01 eV. The first transition at that point whose mean Kane energy is 1 eV or more lies 0.50 eV higher.", "Up to 11 eV, the mean ε₂, smoothed, has peaks of 3.4 at 5.0 eV, 4.3 at 7.2 eV, 3.3 at 8.3 eV and 3.4 at 9.4 eV.", "Spin–orbit coupling, which is left out, narrows the band gap by 0.77 eV, and may move the onsets by as much."]}, "run_times": {"this_property": ["HSE06 single point with band energies (20 atoms, 3×3×3 k-mesh, bands at 3 k-points): 60 s on 16 vCPUs (AMD EPYC).", "r²SCAN single point with independent-particle optics, 2 runs (20 atoms, 4×4×4 k-mesh): 16 s (1 k-point for the optics, 72 empty bands) and 2.8 min (109 empty bands) on 4 vCPUs (AMD EPYC).", "Together these used 28 vCPU-minutes."]}}